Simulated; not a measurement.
{"formula": "CaMnSiO4", "space_group": "Cmcm", "property": "orbital make-up of the electronic states", "method": {"name": "r²SCAN+U (U = 1.7 eV on Mn), with Löwdin's projections of the states", "program": "our DFT code", "known_error": "In our tests on eleven compounds of Cr to Ni, VASP's U, which acts on other orbitals than our DFT code's, gave the d states 1 to 9 points more of the valence edge, in one made the lowest empty state another band's, and moved the d states' centre up by up to 0.4 eV and the anion's p down by up to 0.6 in the five where those were compared, while another choice of orbitals often changes a share by 10 to 60% of itself."}, "notes": ["Our DFT code projects the states on free atoms' orbitals, made orthogonal by Löwdin's method, and our own script averages over energy, so counts and shares are approximate.", "A shell's centre is the mean energy of the middle 80% of its filled states, over all its element's atoms, and its marks are the means around their 10% and 90% points. Its count includes its share of the bonds, so a formally empty shell has one too.", "What a shell has below the lowest energy that is counted, as in the 2s bands of N, O and F, is left out, so its count can be short.", "Energies are from the valence-band top, and states are counted down to −12 eV. A shell may have gaps between its marks, so its centre is a mean and needn't be a level. Weight in a distant band can pull a mark far out, and the centre too.", "The U lowers the filled states of the shell that it acts on and raises the empty ones, so these figures depend on its size.", "The shares of the highest filled and the lowest empty state are means over any states that are degenerate with them. Those within 0.3 eV can differ, since a flatter band nearby can outweigh that state.", "The empty d shell of Ca is projected on for the shares, and not for the counts.", "The d shell of Ca is wide enough to take in part of the neighbours' states, so its weight in the filled states can be too high.", "The remaining notes are on the crystal's structure and ground state.", "In our tests on oxides of divalent Mn or Ni, the gap in r²SCAN with a U was mostly too narrow, by up to 1.8 eV.", "r²SCAN+U can choose the wrong magnetic order, or give one to a crystal that really has none."], "caution": "Some of these results are doubtful; see the notes after them.", "structure": {"cell": {"a": 5.907, "b": 9.045, "c": 6.501}, "sites": [["Ca", "4a", 0, 0, 0], ["Mn", "4c", 0, 0.3341, 0.25], ["Si", "4c", 0, 0.642, 0.25], ["O", "8f", 0, 0.2557, 0.5446], ["O", "8g", 0.2182, 0.5272, 0.25]], "relaxed_in": "r²SCAN+U (U = 1.7 eV on Mn)", "starting_structure": "a calculated one from the Alexandria database"}, "values": {"filled_shells": {"Mn 3d": {"electrons_per_atom": 5.2, "centre_eV": -2.31, "lower_mark_eV": -4.5, "upper_mark_eV": -0.4}, "Si 3p": {"electrons_per_atom": 0.9, "centre_eV": -4.64, "lower_mark_eV": -5.3, "upper_mark_eV": -2.6}, "O 2p": {"electrons_per_atom": 5.2, "centre_eV": -3.08, "lower_mark_eV": -5.5, "upper_mark_eV": -1.0}}, "shares_within_0.3_eV_of_the_valence_band_top_percent": {"O 2p": 49, "Mn 3d": 44, "Ca 3d": 1, "Si 3p": 1, "the rest": 5}, "shares_within_0.3_eV_of_the_conduction_band_bottom_percent": {"Mn 3d": 9, "O 2p": 3, "Ca 3d": 2, "Si 3p": 2, "the rest": 84}, "shares_of_the_highest_filled_state_percent": {"O 2p": 51, "Mn 3d": 42, "Ca 3d": 1, "Si 3p": 1, "the rest": 5}, "shares_of_the_lowest_empty_state_percent": {"Mn 3d": 8, "Ca 3d": 2, "Si 3p": 2, "O 2p": 1, "the rest": 88}}, "ground_state": {"method": "r²SCAN+U", "program": "our DFT code", "energy_above_hull_meV_per_atom": 44, "magnetic_order": "antiferromagnetic"}, "notes_on_the_results": {"notes": ["The rest of the states lies in shells that aren't named, such as most elements' outer s, or in no orbital, as between the atoms. At the conduction-band bottom it is so large that the named shells are a poor description. Most metals' empty p shells aren't projected on, so their neighbours' counts and shares take in part of that weight.", "The remaining notes are on the crystal's structure and ground state.", "The crystal lies 44 meV per atom above another structure of this formula, one from the Materials Project in space group Pnma."]}, "run_times": {"this_property": ["Our DFT code, r²SCAN+U single point with density of states, 2 runs (28 atoms, 60 k-points, 540-point k-mesh for the density of states, spin-polarised): 90 s to 1.7 min each on 16 vCPUs (AMD EPYC).", "Of these, the runs added for the analysis of the shells (methods run: r²SCAN+U) used 27 vCPU-minutes.", "Of these, the runs added for the analysis of the band edges (methods run: r²SCAN+U) used 24 vCPU-minutes.", "A calculation may also rest on runs that weren't added for it."]}}